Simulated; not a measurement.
{"material": "BePd on 4H-SiC(000-1)", "family": "contacts to silicon carbide", "design": {"semiconductor": "4H-SiC", "face": "(000-1)", "contact": "BePd"}, "name": "BePd on 4H-SiC(000-1)", "semiconductor": "4H-SiC", "semiconductor_face": "(000-1)", "contact": "BePd", "contact_structure": "relaxed from COD 9008808", "contact_space_group": "Pm-3m", "spin": "none, so any magnetic order is left out", "terminating_element": null, "segregated_element": null, "method": "Periodic cells of alternating semiconductor and contact, each with two interfaces and its own orientation of the contact, which takes the strain. The learned potential PET-MAD chose each cell's endings and arrangement. Our DFT code then relaxed all but the semiconductor's middle in r²SCAN (PAW, 480 eV). A barrier joins r²SCAN's Fermi level to the bulk's HSE06 band edges through the electrostatic potential in that middle, with spin–orbit coupling in the valence edge. It is the named face's, and the interface energy is the mean of that face's and the opposite one's. The interface energy is against the bulk semiconductor and the strained contact, whose strain energy is the learned potential's, at the chemical potentials given, which are in the middle of any range that is left free, and against the pure element for any added atoms. That with no reservoir has each cell at the potentials that favour it least, of those that the two crystals allow. A relaxation has settled once its forces are under 0.12 eV/Å and the next step promises under 0.03 eV, or once they are under 0.35 eV/Å and two steps have gained under 0.03 eV.", "check_against_measurements": {"summary": "This method failed its comparison with measurements on such contacts. Against 8 published barriers of cleanly laid or reacted contacts on bare 6H-SiC, it was 0.39 eV off (root mean square), and 0.18 eV too high on average. Seven more, on oxygen-covered 3C-SiC, were 0.71 eV too low. Over all 15, the difference between two contacts was 0.51 eV off, which is worse than the 0.41 eV of predicting none, and had the right sign in only 12 of 23 pairs that differ by 0.2 eV or more. Most compounds, and interface energies, are unchecked. The calculated gaps are 0.11 to 0.14 eV under the measured ones in Hara's thesis (Kyoto University). So these values are this method's, and aren't known to be a real contact's.", "properties": {}}, "notes": ["on this polar face the barrier is rough, as the potential's slope in the semiconductor's middle is followed in a straight line to the face", "every interface is clean and at 0 K; the search lets the outer 3 to 4 Å of each crystal mix, which for a reactive metal can take up most or all of the contact, as that may be only 11 Å thick", "the search is short and can miss the lowest arrangement, and the barriers have no image lowering or band bending", "the k-mesh is shifted to leave out the zone's centre, so states at a band's very edge aren't sampled; a negative barrier means that the Fermi level lies in the band, and its size is rough", "VASP supplied the band edges' small steps from the k-mesh to the true extrema, and the spin–orbit shift", "the search could add or remove outer atoms, so the element that meets the contact needn't be the one that usually ends this face"], "electron_barrier_eV": 1.16, "hole_barrier_eV": 1.98, "hse06_band_gap_eV": 3.14, "interface_energy_J_per_m2": 1.66, "interface_energy_with_no_reservoir_J_per_m2": 2.53, "values_are": "means over the cells", "cells_without_a_result": 0, "barrier_standard_error_eV": 0.14, "barrier_standard_error_is": "from the 0.27 eV by which such a contact's cells usually scatter", "chemical_potentials_against_the_elements_eV": {"Si": -0.36, "C": -0.36, "Be": -0.58, "Pd": -0.58}, "cells": [{"contact_face": "(100)", "contact_strains_percent": [-1.6, -5.3], "area_angstrom2": 73.7, "formula": "C72Be40Pd50Si81", "electron_barrier_eV": 1.09, "hole_barrier_eV": 2.05, "interface_energy_J_per_m2": 1.51, "rough_electron_barrier_at_the_opposite_face_eV": 1.74, "k_mesh": [6, 2, 1], "largest_force_eV_per_angstrom": 0.083, "relaxation_settled": true, "thickest_mixed_layer_angstrom": 0.0, "contact_atoms": 90, "contact_atoms_over_3.6_angstrom_from_the_semiconductors": 63, "structure_from_the_learned_potential": {"lattice_angstrom": [[4.614, 2.664, 0.0], [-9.227, 10.655, 0.0], [2.1, -1.458, 36.103]], "species": ["Pd", "Pd", "Pd", "Pd", "Pd", "Pd", "Pd", "Pd", "Pd", "Pd", "Be", "Be", "Be", "Be", "Be", "Be", "Be", "Be", "Be", "Be", "Pd", "Pd", "Pd", "Pd", "Pd", "Pd", "Pd", "Pd", "Pd", "Pd", "Si", "Si", "Si", "Si", "Si", "Si", "Si", "Si", "Si", "C", "C", "C", "C", "C", "C", "C", "C", "C", "Si", "Si", "Si", "Si", "Si", "Si", "Si", "Si", "Si", "C", "C", "C", "C", "C", "C", "C", "C", "C", "Si", "Si", "Si", "Si", "Si", "Si", "Si", "Si", "Si", "C", "C", "C", "C", "C", "C", "C", "C", "C", "Si", "Si", "Si", "Si", "Si", "Si", "Si", "Si", "Si", "C", "C", "C", "C", "C", "C", "C", "C", "C", "Si", "Si", "Si", "Si", "Si", "Si", "Si", "Si", "Si", "C", "C", "C", "C", "C", "C", "C", "C", "C", "Si", "Si", "Si", "Si", "Si", "Si", "Si", "Si", "Si", "C", "C", "C", "C", "C", "C", "C", "C", "C", "Si", "Si", "Si", "Si", "Si", "Si", "Si", "Si", "Si", "C", "C", "C", "C", "C", "C", "C", "C", "C", "Si", "Si", "Si", "Si", "Si", "Si", "Si", "Si", "Si", "C", "C", "C", "C", "C", "C", "C", "C", "C", "Si", "Si", "Si", "Si", "Si", "Si", "Si", "Si", "Si", "Pd", "Pd", "Pd", "Pd", "Pd", "Pd", "Pd", "Pd", "Pd", "Pd", "Be", "Be", "Be", "Be", "Be", "Be", "Be", "Be", "Be", "Be", "Pd", "Pd", "Pd", "Pd", "Pd", "Pd", "Pd", "Pd", "Pd", "Pd", "Be", "Be", "Be", "Be", "Be", "Be", "Be", "Be", "Be", "Be", "Pd", "Pd", "Pd", "Pd", "Pd", "Pd", "Pd", "Pd", "Pd", "Pd", "Be", "Be", "Be", "Be", "Be", "Be", "Be", "Be", "Be", "Be"], "cartesian_positions_angstrom": [[1.088, 3.48, -15.631], [-2.594, 4.53, -15.638], [-0.3, 5.884, -15.626], [-1.206, 2.125, -15.634], [-6.753, 11.729, -15.614], [-3.985, 6.935, -15.631], [-4.438, 13.046, -15.619], [-1.685, 8.278, -15.605], [-3.062, 10.661, -15.6], [-5.37, 9.332, -15.611], [1.553, 5.338, -14.143], [-0.754, 4.004, -14.143], [0.652, 1.62, -14.128], [0.193, 7.748, -14.128], [2.914, 2.926, -14.123], [-2.164, 6.388, -14.123], [-7.17, 9.89, -14.092], [-5.783, 7.492, -14.093], [-4.953, 11.169, -14.083], [-3.57, 8.771, -14.083], [-3.056, 10.666, -12.772], [-1.655, 8.232, -12.769], [-4.465, 13.098, -12.775], [-0.258, 5.811, -12.756], [-1.25, 2.201, -12.757], [1.127, 3.413, -12.706], [-2.632, 4.598, -12.705], [-6.73, 11.698, -12.616], [-3.998, 6.968, -12.618], [-5.359, 9.334, -12.572], [-4.6, 8.007, -10.43], [-6.135, 10.665, -10.429], [-3.066, 5.336, -10.427], [1.547, 2.673, -10.426], [-1.53, 2.657, -10.411], [-0.005, 5.343, -10.411], [-1.544, 8.002, -10.396], [-4.61, 13.312, -10.399], [-3.078, 10.656, -10.389], [-7.689, 11.549, -9.773], [-6.15, 8.884, -9.769], [-3.071, 3.551, -9.775], [-4.61, 6.218, -9.772], [-0.001, 3.562, -9.776], [-1.542, 6.227, -9.763], [3.081, 3.547, -9.764], [-3.077, 8.886, -9.751], [-4.611, 11.543, -9.751], [1.538, 6.218, -7.874], [-7.688, 11.546, -7.871], [0.0, 3.555, -7.874], [-6.15, 8.883, -7.867], [-4.613, 6.219, -7.87], [-1.54, 6.219, -7.868], [3.076, 3.552, -7.868], [-4.614, 11.544, -7.862], [-3.077, 8.882, -7.861], [0.0, 7.106, -7.256], [-0.001, 1.779, -7.256], [-1.539, 4.442, -7.256], [-7.689, 9.771, -7.252], [1.537, 4.442, -7.256], [-6.151, 7.106, -7.252], [-6.153, 12.433, -7.25], [-3.077, 7.105, -7.251], [-4.615, 9.769, -7.248], [0.001, 1.778, -5.355], [-7.689, 9.769, -5.352], [-6.152, 12.433, -5.352], [-6.151, 7.105, -5.352], [-4.614, 9.769, -5.351], [0.001, 7.105, -5.354], [-3.076, 7.104, -5.352], [1.538, 4.442, -5.355], [-1.537, 4.441, -5.355], [1.538, 0.89, -4.722], [-6.152, 8.881, -4.721], [-4.614, 11.545, -4.722], [-4.614, 6.216, -4.722], [-3.075, 8.88, -4.722], [-3.075, 3.553, -4.723], [-1.537, 6.216, -4.723], [3.076, 3.554, -4.723], [0.0, 3.553, -4.723], [1.538, 0.888, -2.832], [-6.152, 8.879, -2.832], [-4.614, 11.543, -2.832], [-4.614, 6.215, -2.832], [-3.076, 8.879, -2.832], [-3.076, 3.552, -2.832], [-1.538, 6.215, -2.832], [3.076, 3.552, -2.832], [0.0, 3.552, -2.832], [-6.152, 10.655, -2.209], [-4.614, 7.991, -2.209], [-3.076, 10.655, -2.209], [-3.076, 5.327, -2.209], [-1.538, 7.991, -2.209], [-1.538, 2.664, -2.209], [0.0, 5.327, -2.209], [0.0, 0.0, -2.209], [1.538, 2.664, -2.209], [-6.152, 10.655, -0.315], [-4.614, 7.991, -0.315], [-3.076, 10.655, -0.315], [-3.076, 5.327, -0.315], [-1.538, 7.991, -0.315], [-1.538, 2.664, -0.315], [0.0, 5.327, -0.315], [0.0, 0.0, -0.315], [1.538, 2.664, -0.315], [1.538, 0.888, 0.315], [-6.152, 8.879, 0.315], [-4.614, 11.543, 0.315], [-4.614, 6.215, 0.315], [-3.076, 8.879, 0.315], [-3.076, 3.552, 0.315], [-1.538, 6.215, 0.315], [3.076, 3.552, 0.315], [0.0, 3.552, 0.315], [1.538, 0.888, 2.203], [-6.152, 8.879, 2.203], [-4.614, 11.543, 2.203], [-4.614, 6.215, 2.203], [-3.076, 8.879, 2.203], [-3.076, 3.552, 2.203], [-1.538, 6.215, 2.203], [3.076, 3.552, 2.203], [0.0, 3.552, 2.203], [0.0, 1.776, 2.826], [-7.69, 9.767, 2.826], [-6.152, 12.431, 2.826], [-6.152, 7.103, 2.826], [-4.614, 9.767, 2.826], [0.0, 7.103, 2.826], [-3.076, 7.103, 2.826], [1.538, 4.44, 2.826], [-1.538, 4.44, 2.826], [-0.007, 1.771, 4.717], [-7.688, 9.769, 4.709], [-6.151, 12.434, 4.716], [-6.154, 7.099, 4.73], [-4.605, 9.762, 4.718], [0.0, 7.113, 4.718], [-3.082, 7.104, 4.73], [1.541, 4.438, 4.715], [-1.535, 4.44, 4.709], [1.536, 0.893, 5.341], [-6.147, 8.882, 5.338], [-4.612, 11.54, 5.34], [-4.621, 6.221, 5.395], [-3.074, 8.87, 5.395], [-3.076, 3.554, 5.338], [-1.534, 6.217, 5.338], [3.069, 3.547, 5.384], [0.004, 3.547, 5.34], [-1.524, 6.206, 7.21], [-6.15, 8.893, 7.211], [0.007, 3.541, 7.214], [1.534, 6.217, 7.214], [-4.611, 11.536, 7.216], [1.534, 0.896, 7.215], [3.06, 3.541, 7.293], [-3.069, 8.864, 7.307], [-4.622, 6.224, 7.307], [-3.068, 5.327, 7.836], [-1.541, 2.672, 7.838], [-3.069, 10.658, 7.839], [-4.606, 13.309, 7.839], [0.019, 5.312, 7.832], [-6.153, 10.676, 7.833], [1.51, 2.646, 7.918], [-4.636, 8.017, 7.936], [-1.526, 7.954, 7.935], [-1.512, 3.069, 9.668], [-8.863, 10.473, 9.671], [-2.702, 5.333, 9.688], [-2.877, 10.974, 9.69], [-0.149, 5.164, 9.722], [-6.366, 10.602, 9.722], [-5.006, 8.227, 9.808], [-1.539, 7.524, 9.808], [1.292, 2.521, 9.834], [3.225, 1.94, 11.191], [1.76, 4.486, 11.19], [0.387, 6.968, 11.244], [-4.533, 10.174, 11.245], [-1.195, 9.254, 11.478], [-3.351, 7.664, 11.504], [0.873, 0.726, 11.819], [-0.468, 3.055, 11.815], [-1.827, 5.444, 11.987], [-6.958, 9.017, 11.992], [3.563, 3.834, 13.07], [-2.876, 9.64, 13.086], [-3.858, 6.0, 13.087], [1.466, 2.62, 13.114], [-1.416, 7.416, 13.108], [-5.054, 8.377, 13.115], [-4.291, 12.154, 13.133], [-2.384, 3.523, 13.132], [-6.439, 10.943, 13.137], [0.108, 4.935, 13.132], [-4.66, 10.274, 14.535], [0.418, 6.806, 14.541], [-5.605, 6.535, 14.584], [-3.29, 7.854, 14.573], [1.83, 4.414, 14.627], [3.202, 2.039, 14.625], [0.895, 0.699, 14.631], [-0.482, 3.086, 14.626], [-1.89, 5.48, 14.699], [-6.962, 8.936, 14.708], [-6.486, 10.809, 16.08], [1.348, 2.551, 16.104], [-0.03, 4.957, 16.081], [-1.416, 7.351, 16.075], [-2.829, 9.723, 16.071], [-4.193, 12.131, 16.085], [-0.944, 1.228, 16.105], [-2.355, 3.617, 16.083], [-3.757, 5.998, 16.071], [-5.105, 8.407, 16.073], [3.198, 2.013, 17.571], [1.809, 4.419, 17.576], [0.419, 6.812, 17.57], [-5.579, 6.538, 17.56], [-6.956, 8.931, 17.565], [0.892, 0.681, 17.551], [-0.499, 3.09, 17.543], [-1.89, 5.485, 17.549], [-3.274, 7.874, 17.534], [-4.652, 10.268, 17.55], [-6.49, 10.791, 19.024], [1.345, 2.547, 19.017], [-0.045, 4.956, 19.024], [-1.429, 7.351, 19.026], [-2.805, 9.727, 19.025], [-4.181, 12.125, 19.023], [-0.955, 1.22, 19.016], [-2.35, 3.626, 19.024], [-3.738, 6.019, 19.027], [-5.107, 8.398, 19.027]]}, "structure_relaxed_in_r2scan": {"lattice_angstrom": [[4.614, 2.664, 0.0], [-9.227, 10.655, 0.0], [2.138, -1.461, 36.133]], "species": ["Pd", "Pd", "Pd", "Pd", "Pd", "Pd", "Pd", "Pd", "Pd", "Pd", "Be", "Be", "Be", "Be", "Be", "Be", "Be", "Be", "Be", "Be", "Pd", "Pd", "Pd", "Pd", "Pd", "Pd", "Pd", "Pd", "Pd", "Pd", "Si", "Si", "Si", "Si", "Si", "Si", "Si", "Si", "Si", "C", "C", "C", "C", "C", "C", "C", "C", "C", "Si", "Si", "Si", "Si", "Si", "Si", "Si", "Si", "Si", "C", "C", "C", "C", "C", "C", "C", "C", "C", "Si", "Si", "Si", "Si", "Si", "Si", "Si", "Si", "Si", "C", "C", "C", "C", "C", "C", "C", "C", "C", "Si", "Si", "Si", "Si", "Si", "Si", "Si", "Si", "Si", "C", "C", "C", "C", "C", "C", "C", "C", "C", "Si", "Si", "Si", "Si", "Si", "Si", "Si", "Si", "Si", "C", "C", "C", "C", "C", "C", "C", "C", "C", "Si", "Si", "Si", "Si", "Si", "Si", "Si", "Si", "Si", "C", "C", "C", "C", "C", "C", "C", "C", "C", "Si", "Si", "Si", "Si", "Si", "Si", "Si", "Si", "Si", "C", "C", "C", "C", "C", "C", "C", "C", "C", "Si", "Si", "Si", "Si", "Si", "Si", "Si", "Si", "Si", "C", "C", "C", "C", "C", "C", "C", "C", "C", "Si", "Si", "Si", "Si", "Si", "Si", "Si", "Si", "Si", "Pd", "Pd", "Pd", "Pd", "Pd", "Pd", "Pd", "Pd", "Pd", "Pd", "Be", "Be", "Be", "Be", "Be", "Be", "Be", "Be", "Be", "Be", "Pd", "Pd", "Pd", "Pd", "Pd", "Pd", "Pd", "Pd", "Pd", "Pd", "Be", "Be", "Be", "Be", "Be", "Be", "Be", "Be", "Be", "Be", "Pd", "Pd", "Pd", "Pd", "Pd", "Pd", "Pd", "Pd", "Pd", "Pd", "Be", "Be", "Be", "Be", "Be", "Be", "Be", "Be", "Be", "Be"], "cartesian_positions_angstrom": [[1.057, 3.481, -15.637], [-2.625, 4.53, -15.632], [-0.331, 5.882, -15.632], [-1.24, 2.132, -15.63], [-6.786, 11.728, -15.622], [-4.015, 6.931, -15.634], [-4.475, 13.052, -15.62], [-1.719, 8.276, -15.613], [-3.102, 10.664, -15.605], [-5.402, 9.326, -15.625], [1.525, 5.331, -14.112], [-0.777, 4.014, -14.117], [0.629, 1.634, -14.111], [0.169, 7.745, -14.11], [2.879, 2.922, -14.098], [-2.191, 6.39, -14.094], [-7.186, 9.895, -14.088], [-5.813, 7.491, -14.087], [-4.995, 11.159, -14.058], [-3.61, 8.776, -14.064], [-3.081, 10.674, -12.777], [-1.677, 8.237, -12.769], [-4.482, 13.105, -12.78], [-0.269, 5.815, -12.745], [-1.269, 2.212, -12.749], [1.112, 3.412, -12.695], [-2.651, 4.612, -12.695], [-6.748, 11.698, -12.608], [-4.026, 6.983, -12.631], [-5.387, 9.338, -12.571], [-4.59, 7.998, -10.432], [-6.126, 10.661, -10.426], [-3.058, 5.327, -10.423], [1.549, 2.673, -10.428], [-1.528, 2.659, -10.415], [0.004, 5.332, -10.418], [-1.54, 7.988, -10.407], [-4.609, 13.309, -10.412], [-3.076, 10.65, -10.403], [-7.684, 11.545, -9.777], [-6.144, 8.876, -9.773], [-3.066, 3.544, -9.765], [-4.606, 6.209, -9.776], [0.002, 3.557, -9.766], [-1.535, 6.219, -9.756], [3.087, 3.545, -9.762], [-3.069, 8.882, -9.75], [-4.603, 11.541, -9.749], [1.547, 6.215, -7.874], [-7.68, 11.546, -7.876], [0.007, 3.555, -7.874], [-6.141, 8.882, -7.873], [-4.604, 6.216, -7.876], [-1.531, 6.217, -7.87], [3.084, 3.551, -7.873], [-4.605, 11.544, -7.867], [-3.068, 8.881, -7.867], [0.008, 7.104, -7.247], [0.008, 1.777, -7.249], [-1.531, 4.441, -7.245], [-7.68, 9.77, -7.248], [1.546, 4.439, -7.246], [-6.142, 7.105, -7.248], [-6.144, 12.431, -7.245], [-3.07, 7.104, -7.244], [-4.606, 9.768, -7.242], [0.004, 1.776, -5.354], [-7.684, 9.768, -5.353], [-6.148, 12.432, -5.352], [-6.146, 7.104, -5.352], [-4.61, 9.768, -5.351], [0.004, 7.104, -5.353], [-3.072, 7.103, -5.352], [1.542, 4.44, -5.353], [-1.534, 4.44, -5.352], [1.541, 0.889, -4.719], [-6.148, 8.88, -4.718], [-4.61, 11.544, -4.719], [-4.61, 6.216, -4.718], [-3.072, 8.88, -4.719], [-3.072, 3.552, -4.719], [-1.534, 6.216, -4.719], [3.08, 3.552, -4.719], [0.004, 3.552, -4.719], [1.538, 0.888, -2.832], [-6.152, 8.879, -2.832], [-4.614, 11.543, -2.832], [-4.614, 6.215, -2.832], [-3.076, 8.879, -2.832], [-3.076, 3.552, -2.832], [-1.538, 6.215, -2.832], [3.076, 3.552, -2.832], [0.0, 3.552, -2.832], [-6.152, 10.655, -2.209], [-4.614, 7.991, -2.209], [-3.076, 10.655, -2.209], [-3.076, 5.327, -2.209], [-1.538, 7.991, -2.209], [-1.538, 2.664, -2.209], [0.0, 5.327, -2.209], [0.0, 0.0, -2.209], [1.538, 2.664, -2.209], [-6.152, 10.655, -0.315], [-4.614, 7.991, -0.315], [-3.076, 10.655, -0.315], [-3.076, 5.327, -0.315], [-1.538, 7.991, -0.315], [-1.538, 2.664, -0.315], [0.0, 5.327, -0.315], [0.0, 0.0, -0.315], [1.538, 2.664, -0.315], [1.538, 0.888, 0.315], [-6.152, 8.879, 0.315], [-4.614, 11.543, 0.315], [-4.614, 6.215, 0.315], [-3.076, 8.879, 0.315], [-3.076, 3.552, 0.315], [-1.538, 6.215, 0.315], [3.076, 3.552, 0.315], [0.0, 3.552, 0.315], [1.538, 0.888, 2.203], [-6.152, 8.879, 2.203], [-4.614, 11.543, 2.203], [-4.614, 6.215, 2.203], [-3.076, 8.879, 2.203], [-3.076, 3.552, 2.203], [-1.538, 6.215, 2.203], [3.076, 3.552, 2.203], [0.0, 3.552, 2.203], [0.0, 1.776, 2.826], [-7.69, 9.767, 2.826], [-6.152, 12.431, 2.826], [-6.152, 7.103, 2.826], [-4.614, 9.767, 2.826], [0.0, 7.103, 2.826], [-3.076, 7.103, 2.826], [1.538, 4.44, 2.826], [-1.538, 4.44, 2.826], [-0.01, 1.771, 4.728], [-7.694, 9.77, 4.712], [-6.156, 12.435, 4.725], [-6.157, 7.099, 4.719], [-4.609, 9.762, 4.713], [-0.002, 7.112, 4.713], [-3.083, 7.102, 4.719], [1.539, 4.436, 4.725], [-1.538, 4.435, 4.711], [1.532, 0.894, 5.355], [-6.155, 8.884, 5.324], [-4.617, 11.539, 5.34], [-4.624, 6.223, 5.369], [-3.076, 8.868, 5.368], [-3.081, 3.553, 5.34], [-1.536, 6.212, 5.323], [3.066, 3.548, 5.406], [0.001, 3.545, 5.354], [-1.532, 6.208, 7.189], [-6.157, 8.891, 7.191], [0.001, 3.55, 7.237], [1.518, 6.229, 7.218], [-4.614, 11.519, 7.218], [1.534, 0.892, 7.239], [3.065, 3.547, 7.333], [-3.07, 8.857, 7.273], [-4.63, 6.234, 7.273], [-3.084, 5.35, 7.815], [-1.551, 2.694, 7.866], [-3.062, 10.637, 7.814], [-4.597, 13.293, 7.866], [0.007, 5.317, 7.841], [-6.161, 10.669, 7.847], [1.499, 2.644, 7.957], [-4.643, 8.027, 7.885], [-1.523, 7.951, 7.884], [-1.656, 3.181, 9.676], [-8.853, 10.286, 9.674], [-2.751, 5.417, 9.676], [-2.842, 10.894, 9.675], [-0.229, 5.258, 9.745], [-6.328, 10.493, 9.754], [-5.009, 8.274, 9.743], [-1.493, 7.512, 9.741], [1.406, 2.595, 9.873], [3.275, 1.952, 11.235], [1.772, 4.544, 11.225], [0.391, 7.08, 11.272], [-4.441, 10.123, 11.276], [-1.447, 9.326, 11.263], [-3.414, 7.404, 11.27], [0.931, 0.77, 11.664], [-0.406, 3.073, 11.675], [-1.74, 5.436, 12.063], [-6.925, 9.088, 12.074], [3.618, 3.851, 13.022], [-2.856, 9.676, 13.126], [-3.801, 5.988, 13.129], [1.479, 2.62, 13.123], [-1.462, 7.538, 12.995], [-4.967, 8.276, 12.998], [-4.306, 12.176, 13.108], [-2.371, 3.504, 13.116], [-6.424, 11.021, 13.128], [0.168, 4.904, 13.143], [-4.675, 10.248, 14.494], [0.391, 6.801, 14.507], [-5.588, 6.547, 14.593], [-3.269, 7.856, 14.588], [1.852, 4.417, 14.65], [3.221, 2.05, 14.658], [0.919, 0.696, 14.572], [-0.466, 3.088, 14.57], [-1.901, 5.469, 14.75], [-6.97, 8.923, 14.755], [-6.476, 10.814, 16.087], [1.341, 2.542, 16.092], [-0.016, 4.947, 16.081], [-1.4, 7.357, 16.084], [-2.836, 9.712, 16.078], [-4.19, 12.112, 16.079], [-0.916, 1.239, 16.102], [-2.364, 3.62, 16.076], [-3.768, 5.991, 16.082], [-5.089, 8.412, 16.085], [3.206, 2.01, 17.595], [1.82, 4.405, 17.593], [0.426, 6.797, 17.582], [-5.573, 6.532, 17.59], [-6.95, 8.927, 17.6], [0.896, 0.679, 17.569], [-0.5, 3.095, 17.564], [-1.891, 5.489, 17.593], [-3.272, 7.875, 17.576], [-4.649, 10.267, 17.576], [-6.491, 10.79, 19.056], [1.346, 2.538, 19.042], [-0.031, 4.943, 19.054], [-1.41, 7.35, 19.052], [-2.798, 9.729, 19.06], [-4.176, 12.13, 19.057], [-0.945, 1.225, 19.049], [-2.349, 3.62, 19.049], [-3.745, 6.004, 19.057], [-5.11, 8.394, 19.057]]}}, {"contact_face": "(100)", "contact_strains_percent": [-4.3, -5.3], "area_angstrom2": 57.4, "formula": "C56Be32Pd40Si63", "electron_barrier_eV": 1.25, "hole_barrier_eV": 1.88, "interface_energy_J_per_m2": 1.48, "rough_electron_barrier_at_the_opposite_face_eV": 1.82, "k_mesh": [6, 4, 1], "largest_force_eV_per_angstrom": 0.094, "relaxation_settled": true, "thickest_mixed_layer_angstrom": 0.0, "contact_atoms": 72, "contact_atoms_over_3.6_angstrom_from_the_semiconductors": 51, "structure_from_the_learned_potential": {"lattice_angstrom": [[4.614, 2.664, 0.0], [-7.689, 7.991, 0.0], [0.23, 1.783, 36.37]], "species": ["Pd", "Pd", "Pd", "Pd", "Pd", "Pd", "Pd", "Pd", "Be", "Be", "Be", "Be", "Be", "Be", "Be", "Be", "Pd", "Pd", "Pd", "Pd", "Pd", "Pd", "Pd", "Pd", "Si", "Si", "Si", "Si", "Si", "Si", "Si", "C", "C", "C", "C", "C", "C", "C", "Si", "Si", "Si", "Si", "Si", "Si", "Si", "C", "C", "C", "C", "C", "C", "C", "Si", "Si", "Si", "Si", "Si", "Si", "Si", "C", "C", "C", "C", "C", "C", "C", "Si", "Si", "Si", "Si", "Si", "Si", "Si", "C", "C", "C", "C", "C", "C", "C", "Si", "Si", "Si", "Si", "Si", "Si", "Si", "C", "C", "C", "C", "C", "C", "C", "Si", "Si", "Si", "Si", "Si", "Si", "Si", "C", "C", "C", "C", "C", "C", "C", "Si", "Si", "Si", "Si", "Si", "Si", "Si", "C", "C", "C", "C", "C", "C", "C", "Si", "Si", "Si", "Si", "Si", "Si", "Si", "C", "C", "C", "C", "C", "C", "C", "Si", "Si", "Si", "Si", "Si", "Si", "Si", "Pd", "Pd", "Pd", "Pd", "Pd", "Pd", "Pd", "Pd", "Be", "Be", "Be", "Be", "Be", "Be", "Be", "Be", "Pd", "Pd", "Pd", "Pd", "Pd", "Pd", "Pd", "Pd", "Be", "Be", "Be", "Be", "Be", "Be", "Be", "Be", "Pd", "Pd", "Pd", "Pd", "Pd", "Pd", "Pd", "Pd", "Be", "Be", "Be", "Be", "Be", "Be", "Be", "Be"], "cartesian_positions_angstrom": [[-3.548, 6.157, -15.67], [-2.58, 9.808, -15.685], [-2.199, 3.821, -15.679], [-0.852, 1.49, -15.676], [-1.231, 7.47, -15.661], [-4.897, 8.493, -15.661], [0.112, 5.144, -15.632], [1.451, 2.827, -15.641], [-3.063, 7.985, -14.158], [-5.375, 6.651, -14.158], [-3.98, 4.339, -14.136], [3.325, 2.351, -14.138], [-1.757, 5.621, -14.13], [0.925, 0.968, -14.131], [2.002, 4.69, -14.11], [-0.438, 3.282, -14.1], [1.468, 2.811, -12.781], [0.105, 5.17, -12.776], [-4.869, 8.452, -12.76], [-1.254, 7.518, -12.757], [-3.524, 6.124, -12.689], [-2.595, 9.844, -12.683], [-2.185, 3.814, -12.574], [-0.847, 1.5, -12.569], [-7.68, 8.006, -10.428], [-3.063, 5.334, -10.426], [-1.522, 2.676, -10.421], [-1.531, 7.987, -10.413], [-4.616, 8.003, -10.412], [0.002, 5.324, -10.396], [1.533, 2.67, -10.399], [-3.071, 8.882, -9.778], [-4.613, 6.223, -9.778], [-3.075, 3.556, -9.769], [3.076, 3.555, -9.77], [-1.534, 6.214, -9.763], [-6.152, 8.887, -9.763], [0.003, 3.556, -9.75], [-3.075, 8.882, -7.875], [-4.613, 6.218, -7.874], [-3.075, 3.555, -7.867], [3.077, 3.555, -7.868], [-1.538, 6.217, -7.868], [-6.152, 8.882, -7.868], [0.0, 3.554, -7.861], [-3.077, 7.106, -7.257], [-6.152, 7.105, -7.257], [-0.0, 7.106, -7.256], [-4.613, 9.769, -7.256], [1.539, 4.443, -7.252], [-1.539, 4.442, -7.251], [-0.0, 1.777, -7.251], [0.001, 1.777, -5.352], [-6.151, 7.105, -5.356], [-4.613, 9.769, -5.355], [0.0, 7.106, -5.354], [-3.076, 7.106, -5.355], [1.539, 4.442, -5.352], [-1.538, 4.442, -5.352], [1.539, 0.889, -4.723], [-4.613, 6.217, -4.724], [-3.075, 8.881, -4.724], [-3.076, 3.554, -4.722], [-1.538, 6.218, -4.723], [3.076, 3.552, -4.722], [0.0, 3.553, -4.722], [1.538, 0.888, -2.832], [-4.614, 6.215, -2.832], [-3.076, 8.879, -2.832], [-3.076, 3.552, -2.832], [-1.538, 6.215, -2.832], [3.076, 3.552, -2.832], [0.0, 3.552, -2.832], [-4.614, 7.991, -2.209], [-3.076, 5.327, -2.209], [-1.538, 7.991, -2.209], [-1.538, 2.664, -2.209], [0.0, 5.327, -2.209], [0.0, 0.0, -2.209], [1.538, 2.664, -2.209], [-4.614, 7.991, -0.315], [-3.076, 5.327, -0.315], [-1.538, 7.991, -0.315], [-1.538, 2.664, -0.315], [0.0, 5.327, -0.315], [0.0, 0.0, -0.315], [1.538, 2.664, -0.315], [1.538, 0.888, 0.315], [-4.614, 6.215, 0.315], [-3.076, 8.879, 0.315], [-3.076, 3.552, 0.315], [-1.538, 6.215, 0.315], [3.076, 3.552, 0.315], [0.0, 3.552, 0.315], [1.538, 0.888, 2.203], [-4.614, 6.215, 2.203], [-3.076, 8.879, 2.203], [-3.076, 3.552, 2.203], [-1.538, 6.215, 2.203], [3.076, 3.552, 2.203], [0.0, 3.552, 2.203], [0.0, 1.776, 2.826], [-6.152, 7.103, 2.826], [-4.614, 9.767, 2.826], [0.0, 7.103, 2.826], [-3.076, 7.103, 2.826], [1.538, 4.44, 2.826], [-1.538, 4.44, 2.826], [-0.002, 1.77, 4.714], [-6.153, 7.098, 4.73], [-4.609, 9.766, 4.726], [0.0, 7.111, 4.718], [-3.084, 7.104, 4.728], [1.544, 4.438, 4.71], [-1.538, 4.44, 4.704], [1.539, 0.886, 5.349], [-4.62, 6.218, 5.397], [-3.075, 8.874, 5.389], [-3.076, 3.552, 5.336], [-1.538, 6.217, 5.333], [3.076, 3.547, 5.372], [0.002, 3.55, 5.32], [0.004, 3.552, 7.186], [-1.531, 6.205, 7.204], [-3.08, 3.55, 7.213], [1.535, 0.901, 7.228], [3.069, 3.545, 7.272], [-3.066, 8.868, 7.295], [-4.622, 6.216, 7.312], [-1.537, 2.673, 7.821], [0.012, 5.317, 7.817], [-3.067, 5.316, 7.844], [1.515, 2.674, 7.859], [-7.681, 7.991, 7.885], [-4.622, 8.017, 7.922], [-1.534, 7.95, 7.925], [-1.393, 2.975, 9.668], [-2.7, 5.315, 9.697], [-0.187, 5.186, 9.7], [-7.382, 8.148, 9.75], [1.194, 2.557, 9.75], [-4.913, 8.254, 9.79], [-1.604, 7.518, 9.798], [1.667, 4.576, 11.167], [3.116, 2.239, 11.206], [0.326, 7.005, 11.247], [-5.825, 6.64, 11.34], [-3.397, 7.806, 11.631], [-0.63, 3.268, 11.933], [0.722, 1.008, 12.001], [-1.956, 5.588, 12.018], [-3.954, 6.077, 13.113], [-2.888, 9.694, 13.128], [-1.444, 7.531, 13.144], [-1.23, 1.411, 13.18], [-2.533, 3.672, 13.177], [-5.104, 8.428, 13.186], [0.0, 5.127, 13.187], [1.305, 2.899, 13.206], [-3.331, 7.923, 14.639], [0.337, 6.94, 14.655], [-5.639, 6.591, 14.694], [3.034, 2.282, 14.689], [1.695, 4.617, 14.768], [-0.612, 3.28, 14.747], [0.731, 0.936, 14.763], [-1.971, 5.613, 14.773], [-0.143, 5.13, 16.219], [-1.485, 7.446, 16.203], [-2.845, 9.745, 16.204], [-1.098, 1.431, 16.227], [-2.466, 3.792, 16.22], [-3.817, 6.101, 16.199], [-5.124, 8.428, 16.203], [1.217, 2.766, 16.224], [0.336, 6.938, 17.753], [-5.622, 6.599, 17.733], [0.726, 0.937, 17.696], [-0.622, 3.277, 17.691], [-1.973, 5.61, 17.691], [-3.318, 7.933, 17.699], [3.031, 2.272, 17.744], [1.684, 4.608, 17.753], [-0.148, 5.103, 19.216], [-1.491, 7.43, 19.218], [-2.833, 9.76, 19.214], [-1.101, 1.451, 19.211], [-2.445, 3.777, 19.216], [-3.79, 6.101, 19.219], [-5.138, 8.429, 19.215], [1.194, 2.776, 19.212]]}, "structure_relaxed_in_r2scan": {"lattice_angstrom": [[4.614, 2.664, 0.0], [-7.689, 7.991, 0.0], [0.239, 1.787, 36.376]], "species": ["Pd", "Pd", "Pd", "Pd", "Pd", "Pd", "Pd", "Pd", "Be", "Be", "Be", "Be", "Be", "Be", "Be", "Be", "Pd", "Pd", "Pd", "Pd", "Pd", "Pd", "Pd", "Pd", "Si", "Si", "Si", "Si", "Si", "Si", "Si", "C", "C", "C", "C", "C", "C", "C", "Si", "Si", "Si", "Si", "Si", "Si", "Si", "C", "C", "C", "C", "C", "C", "C", "Si", "Si", "Si", "Si", "Si", "Si", "Si", "C", "C", "C", "C", "C", "C", "C", "Si", "Si", "Si", "Si", "Si", "Si", "Si", "C", "C", "C", "C", "C", "C", "C", "Si", "Si", "Si", "Si", "Si", "Si", "Si", "C", "C", "C", "C", "C", "C", "C", "Si", "Si", "Si", "Si", "Si", "Si", "Si", "C", "C", "C", "C", "C", "C", "C", "Si", "Si", "Si", "Si", "Si", "Si", "Si", "C", "C", "C", "C", "C", "C", "C", "Si", "Si", "Si", "Si", "Si", "Si", "Si", "C", "C", "C", "C", "C", "C", "C", "Si", "Si", "Si", "Si", "Si", "Si", "Si", "Pd", "Pd", "Pd", "Pd", "Pd", "Pd", "Pd", "Pd", "Be", "Be", "Be", "Be", "Be", "Be", "Be", "Be", "Pd", "Pd", "Pd", "Pd", "Pd", "Pd", "Pd", "Pd", "Be", "Be", "Be", "Be", "Be", "Be", "Be", "Be", "Pd", "Pd", "Pd", "Pd", "Pd", "Pd", "Pd", "Pd", "Be", "Be", "Be", "Be", "Be", "Be", "Be", "Be"], "cartesian_positions_angstrom": [[-3.56, 6.146, -15.665], [-2.592, 9.801, -15.686], [-2.212, 3.814, -15.684], [-0.865, 1.482, -15.681], [-1.246, 7.463, -15.656], [-4.909, 8.483, -15.658], [0.098, 5.135, -15.643], [1.439, 2.818, -15.65], [-3.077, 7.974, -14.14], [-5.39, 6.649, -14.138], [-3.989, 4.333, -14.127], [3.322, 2.338, -14.131], [-1.772, 5.607, -14.11], [0.903, 0.958, -14.115], [2.0, 4.694, -14.111], [-0.466, 3.266, -14.088], [1.459, 2.808, -12.791], [0.1, 5.163, -12.784], [-4.876, 8.444, -12.758], [-1.268, 7.517, -12.756], [-3.53, 6.108, -12.686], [-2.609, 9.847, -12.681], [-2.189, 3.804, -12.579], [-0.859, 1.496, -12.573], [-7.674, 7.999, -10.429], [-3.064, 5.34, -10.429], [-1.518, 2.68, -10.424], [-1.532, 7.991, -10.425], [-4.614, 7.997, -10.424], [-0.005, 5.324, -10.415], [1.532, 2.664, -10.417], [-3.07, 8.877, -9.77], [-4.614, 6.224, -9.767], [-3.076, 3.558, -9.774], [3.079, 3.553, -9.776], [-1.531, 6.216, -9.756], [-6.149, 8.887, -9.755], [0.008, 3.556, -9.747], [-3.069, 8.883, -7.878], [-4.607, 6.221, -7.877], [-3.069, 3.558, -7.877], [3.083, 3.557, -7.878], [-1.531, 6.22, -7.874], [-6.146, 8.884, -7.873], [0.007, 3.556, -7.869], [-3.07, 7.108, -7.245], [-6.146, 7.107, -7.245], [0.007, 7.108, -7.245], [-4.607, 9.772, -7.247], [1.546, 4.446, -7.246], [-1.533, 4.443, -7.243], [0.004, 1.78, -7.243], [0.003, 1.778, -5.354], [-6.149, 7.105, -5.355], [-4.61, 9.77, -5.355], [0.004, 7.106, -5.354], [-3.073, 7.106, -5.355], [1.542, 4.443, -5.354], [-1.536, 4.442, -5.354], [1.541, 0.89, -4.718], [-4.611, 6.218, -4.718], [-3.074, 8.882, -4.718], [-3.073, 3.554, -4.717], [-1.535, 6.218, -4.718], [3.078, 3.554, -4.717], [0.003, 3.554, -4.718], [1.538, 0.888, -2.832], [-4.614, 6.215, -2.832], [-3.076, 8.879, -2.832], [-3.076, 3.552, -2.832], [-1.538, 6.215, -2.832], [3.076, 3.552, -2.832], [0.0, 3.552, -2.832], [-4.614, 7.991, -2.209], [-3.076, 5.327, -2.209], [-1.538, 7.991, -2.209], [-1.538, 2.664, -2.209], [0.0, 5.327, -2.209], [0.0, 0.0, -2.209], [1.538, 2.664, -2.209], [-4.614, 7.991, -0.315], [-3.076, 5.327, -0.315], [-1.538, 7.991, -0.315], [-1.538, 2.664, -0.315], [0.0, 5.327, -0.315], [0.0, 0.0, -0.315], [1.538, 2.664, -0.315], [1.538, 0.888, 0.315], [-4.614, 6.215, 0.315], [-3.076, 8.879, 0.315], [-3.076, 3.552, 0.315], [-1.538, 6.215, 0.315], [3.076, 3.552, 0.315], [0.0, 3.552, 0.315], [1.538, 0.888, 2.203], [-4.614, 6.215, 2.203], [-3.076, 8.879, 2.203], [-3.076, 3.552, 2.203], [-1.538, 6.215, 2.203], [3.076, 3.552, 2.203], [0.0, 3.552, 2.203], [0.0, 1.776, 2.826], [-6.152, 7.103, 2.826], [-4.614, 9.767, 2.826], [0.0, 7.103, 2.826], [-3.076, 7.103, 2.826], [1.538, 4.44, 2.826], [-1.538, 4.44, 2.826], [-0.002, 1.773, 4.712], [-6.153, 7.1, 4.731], [-4.608, 9.768, 4.727], [-0.001, 7.113, 4.72], [-3.084, 7.108, 4.729], [1.544, 4.441, 4.713], [-1.54, 4.441, 4.704], [1.538, 0.89, 5.34], [-4.619, 6.222, 5.389], [-3.074, 8.878, 5.384], [-3.076, 3.556, 5.338], [-1.54, 6.216, 5.326], [3.079, 3.552, 5.365], [-0.001, 3.554, 5.313], [0.006, 3.559, 7.176], [-1.535, 6.21, 7.194], [-3.085, 3.555, 7.221], [1.533, 0.903, 7.218], [3.071, 3.551, 7.269], [-3.069, 8.873, 7.296], [-4.623, 6.224, 7.309], [-1.534, 2.681, 7.819], [0.006, 5.32, 7.805], [-3.07, 5.327, 7.848], [1.514, 2.683, 7.837], [-7.678, 7.995, 7.88], [-4.627, 8.024, 7.912], [-1.534, 7.952, 7.908], [-1.381, 2.951, 9.668], [-2.702, 5.37, 9.708], [-0.225, 5.201, 9.685], [-7.384, 8.193, 9.75], [1.238, 2.54, 9.724], [-4.94, 8.274, 9.777], [-1.558, 7.512, 9.776], [1.647, 4.574, 11.14], [3.117, 2.244, 11.23], [0.363, 7.018, 11.243], [-5.849, 6.641, 11.31], [-3.395, 7.758, 11.571], [-0.632, 3.254, 11.931], [0.724, 0.994, 12.051], [-1.915, 5.583, 12.072], [-3.954, 6.057, 13.104], [-2.896, 9.672, 13.116], [-1.442, 7.569, 13.117], [-1.251, 1.419, 13.196], [-2.533, 3.655, 13.198], [-5.08, 8.387, 13.159], [0.032, 5.094, 13.208], [1.3, 2.911, 13.218], [-3.319, 7.91, 14.619], [0.318, 6.927, 14.662], [-5.635, 6.593, 14.696], [3.033, 2.267, 14.672], [1.695, 4.612, 14.818], [-0.609, 3.271, 14.761], [0.733, 0.928, 14.795], [-1.985, 5.597, 14.81], [-0.156, 5.118, 16.235], [-1.492, 7.449, 16.213], [-2.849, 9.728, 16.203], [-1.088, 1.412, 16.234], [-2.467, 3.788, 16.237], [-3.828, 6.101, 16.205], [-5.111, 8.425, 16.206], [1.218, 2.753, 16.237], [0.328, 6.929, 17.751], [-5.622, 6.598, 17.746], [0.728, 0.933, 17.734], [-0.627, 3.269, 17.735], [-1.982, 5.602, 17.74], [-3.316, 7.927, 17.728], [3.034, 2.266, 17.752], [1.683, 4.598, 17.765], [-0.143, 5.103, 19.227], [-1.487, 7.438, 19.235], [-2.836, 9.753, 19.234], [-1.108, 1.437, 19.228], [-2.46, 3.769, 19.228], [-3.81, 6.096, 19.237], [-5.134, 8.424, 19.238], [1.204, 2.768, 19.229]]}}, {"contact_face": "(110)", "contact_strains_percent": [3.1, -5.3], "area_angstrom2": 65.5, "formula": "C72Be37Pd42Si81", "electron_barrier_eV": 1.1, "hole_barrier_eV": 2.03, "interface_energy_J_per_m2": 1.73, "rough_electron_barrier_at_the_opposite_face_eV": 1.82, "k_mesh": [6, 2, 1], "largest_force_eV_per_angstrom": 0.1, "relaxation_settled": true, "thickest_mixed_layer_angstrom": 0.0, "contact_atoms": 79, "contact_atoms_over_3.6_angstrom_from_the_semiconductors": 56, "structure_from_the_learned_potential": {"lattice_angstrom": [[4.614, 2.664, 0.0], [-6.152, 10.655, 0.0], [1.574, 0.061, 38.762]], "species": ["Be", "Be", "Be", "Be", "Be", "Pd", "Pd", "Pd", "Be", "Pd", "Pd", "Pd", "Pd", "Be", "Pd", "Pd", "Be", "Be", "Pd", "Be", "Pd", "Pd", "Si", "Si", "Si", "Si", "Si", "Si", "Si", "Si", "Si", "C", "C", "C", "C", "C", "C", "C", "C", "Si", "Si", "Si", "Si", "Si", "Si", "Si", "Si", "C", "C", "C", "C", "C", "C", "C", "C", "Si", "Si", "Si", "Si", "Si", "Si", "Si", "Si", "C", "C", "C", "C", "C", "C", "C", "C", "Si", "Si", "Si", "Si", "Si", "Si", "Si", "Si", "C", "C", "C", "C", "C", "C", "C", "C", "Si", "Si", "Si", "Si", "Si", "Si", "Si", "Si", "C", "C", "C", "C", "C", "C", "C", "C", "Si", "Si", "Si", "Si", "Si", "Si", "Si", "Si", "C", "C", "C", "C", "C", "C", "C", "C", "Si", "Si", "Si", "Si", "Si", "Si", "Si", "Si", "C", "C", "C", "C", "C", "C", "C", "C", "Si", "Si", "Si", "Si", "Si", "Si", "Si", "Si", "C", "C", "C", "C", "C", "C", "C", "C", "Si", "Si", "Si", "Si", "Si", "Si", "Si", "Si", "C", "C", "C", "C", "C", "C", "C", "C", "Si", "Si", "Si", "Si", "Si", "Si", "Si", "Si", "Pd", "Pd", "Pd", "Pd", "Pd", "Be", "Pd", "Be", "Be", "Pd", "Pd", "Pd", "Pd", "Pd", "Pd", "Be", "Be", "Be", "Be", "Be", "Be", "Pd", "Be", "Pd", "Be", "Pd", "Be", "Pd", "Be", "Pd", "Be", "Pd", "Be", "Pd", "Be", "Pd", "Be", "Pd", "Be", "Pd", "Be", "Pd", "Be", "Pd", "Be", "Pd", "Be", "Pd", "Be", "Pd", "Be", "Pd", "Be", "Pd", "Be", "Pd", "Be"], "cartesian_positions_angstrom": [[-1.888, 12.001, -14.792], [0.179, 8.371, -14.802], [-2.167, 7.035, -14.79], [-4.213, 10.647, -14.757], [2.151, 4.816, -14.756], [-0.224, 1.12, -14.841], [-2.005, 9.526, -14.858], [-2.262, 4.568, -14.888], [-0.061, 3.518, -14.741], [0.009, 5.961, -14.791], [-4.306, 8.174, -14.72], [2.115, 2.434, -14.721], [-1.303, 2.748, -12.812], [-1.115, 5.152, -12.829], [-1.097, 7.76, -12.77], [-5.456, 10.079, -12.757], [0.922, 1.763, -12.785], [-3.179, 8.928, -12.777], [-3.052, 11.243, -12.742], [1.199, 6.532, -12.778], [-3.239, 6.176, -12.74], [0.976, 4.15, -12.609], [-0.79, 10.206, -12.61], [1.519, 2.7, -10.459], [-6.12, 10.637, -10.438], [-1.526, 2.682, -10.433], [0.038, 5.298, -10.428], [-1.514, 7.974, -10.41], [1.533, 8.031, -10.416], [-3.083, 10.691, -10.4], [-0.048, 10.628, -10.367], [3.089, 3.547, -9.831], [-3.085, 8.876, -9.83], [1.544, 6.24, -9.794], [-1.513, 6.199, -9.773], [1.531, 0.916, -9.768], [-1.548, 11.551, -9.717], [0.002, 3.552, -9.727], [-0.002, 8.87, -9.712], [3.077, 3.551, -7.908], [-3.076, 8.882, -7.894], [1.54, 6.224, -7.887], [-1.526, 6.21, -7.875], [1.533, 0.902, -7.877], [-1.543, 11.55, -7.85], [-0.0, 3.552, -7.859], [0.001, 8.875, -7.847], [1.544, 4.445, -7.268], [-3.068, 7.107, -7.259], [-0.008, 1.774, -7.254], [-4.609, 9.775, -7.259], [3.07, 1.788, -7.251], [-1.544, 9.766, -7.248], [0.004, 7.098, -7.242], [-1.54, 4.441, -7.248], [-3.079, 12.437, -5.355], [-0.003, 1.774, -5.357], [-1.541, 9.768, -5.352], [-4.611, 9.77, -5.357], [0.002, 7.102, -5.35], [-3.072, 7.109, -5.357], [1.542, 4.442, -5.362], [-1.539, 4.442, -5.352], [-1.539, 11.546, -4.725], [1.537, 0.89, -4.723], [0.002, 8.882, -4.724], [-3.077, 8.881, -4.72], [1.539, 6.214, -4.721], [-1.538, 6.218, -4.72], [3.074, 3.554, -4.72], [0.002, 3.553, -4.727], [-1.538, 11.543, -2.832], [1.538, 0.888, -2.832], [0.0, 8.879, -2.832], [-3.076, 8.879, -2.832], [1.538, 6.215, -2.832], [-1.538, 6.215, -2.832], [3.076, 3.552, -2.832], [0.0, 3.552, -2.832], [0.0, 10.655, -2.209], [-3.076, 10.655, -2.209], [-3.076, 5.327, -2.209], [-1.538, 7.991, -2.209], [-1.538, 2.664, -2.209], [0.0, 5.327, -2.209], [0.0, 0.0, -2.209], [1.538, 2.664, -2.209], [0.0, 10.655, -0.315], [-3.076, 10.655, -0.315], [-3.076, 5.327, -0.315], [-1.538, 7.991, -0.315], [-1.538, 2.664, -0.315], [0.0, 5.327, -0.315], [0.0, 0.0, -0.315], [1.538, 2.664, -0.315], [-1.538, 11.543, 0.315], [1.538, 0.888, 0.315], [0.0, 8.879, 0.315], [-3.076, 8.879, 0.315], [1.538, 6.215, 0.315], [-1.538, 6.215, 0.315], [3.076, 3.552, 0.315], [0.0, 3.552, 0.315], [-1.538, 11.543, 2.203], [1.538, 0.888, 2.203], [0.0, 8.879, 2.203], [-3.076, 8.879, 2.203], [1.538, 6.215, 2.203], [-1.538, 6.215, 2.203], [3.076, 3.552, 2.203], [0.0, 3.552, 2.203], [-3.076, 12.431, 2.826], [0.0, 1.776, 2.826], [-1.538, 9.767, 2.826], [-4.614, 9.767, 2.826], [0.0, 7.103, 2.826], [-3.076, 7.103, 2.826], [1.538, 4.44, 2.826], [-1.538, 4.44, 2.826], [-3.074, 12.43, 4.714], [0.002, 1.777, 4.714], [-1.538, 9.762, 4.722], [-4.612, 9.763, 4.719], [-0.003, 7.104, 4.724], [-3.077, 7.099, 4.725], [1.537, 4.443, 4.716], [-1.54, 4.443, 4.72], [-1.537, 11.538, 5.352], [1.54, 0.885, 5.345], [-0.002, 8.876, 5.37], [-3.075, 8.872, 5.362], [1.537, 6.219, 5.356], [-1.54, 6.216, 5.368], [3.075, 3.553, 5.341], [-0.002, 3.554, 5.347], [3.072, 3.552, 7.216], [-4.614, 11.536, 7.221], [-0.002, 3.553, 7.226], [-1.539, 11.536, 7.232], [1.539, 6.221, 7.239], [-3.073, 8.867, 7.247], [-0.001, 8.876, 7.26], [-1.535, 6.216, 7.258], [4.609, 2.662, 7.839], [1.534, 2.661, 7.842], [-1.54, 2.661, 7.856], [-3.078, 10.64, 7.863], [0.011, 5.326, 7.871], [-4.617, 7.991, 7.888], [-3.075, 5.331, 7.898], [-1.536, 7.989, 7.914], [4.596, 2.663, 9.713], [1.527, 2.662, 9.721], [3.07, 5.32, 9.741], [-3.08, 10.634, 9.746], [0.029, 5.321, 9.759], [-0.014, 10.664, 9.781], [-3.058, 5.335, 9.797], [-1.526, 7.98, 9.822], [-4.629, 11.531, 10.323], [3.064, 3.547, 10.352], [-1.563, 11.552, 10.365], [-0.007, 3.53, 10.367], [-1.49, 6.2, 10.42], [1.558, 6.217, 10.415], [0.004, 8.899, 10.445], [-3.085, 8.866, 10.446], [1.794, 1.082, 12.152], [-1.919, 11.815, 12.199], [3.086, 3.196, 12.208], [-0.292, 3.663, 12.231], [-1.29, 5.814, 12.27], [1.846, 6.434, 12.299], [-0.012, 9.086, 12.334], [-3.158, 8.676, 12.346], [0.104, 7.192, 13.751], [1.191, 2.721, 13.769], [3.068, 4.868, 13.773], [-2.718, 6.744, 13.813], [-0.533, 11.044, 13.8], [0.35, 0.287, 13.792], [-3.354, 10.485, 13.879], [0.757, 4.989, 13.868], [-1.591, 8.875, 14.055], [3.629, 2.504, 15.67], [-0.745, 4.7, 15.64], [1.57, 6.038, 15.909], [-0.359, 9.438, 15.993], [-2.842, 8.377, 16.01], [1.382, 1.123, 15.992], [-4.938, 9.467, 15.91], [1.503, 3.668, 15.909], [-0.711, 7.093, 15.97], [-2.886, 5.741, 15.976], [-0.726, 2.248, 15.964], [-2.459, 10.719, 15.998], [0.34, 2.93, 17.928], [0.384, 5.326, 17.766], [-3.77, 10.075, 18.003], [2.547, 1.846, 17.881], [-1.765, 6.464, 17.949], [-1.598, 8.925, 17.924], [2.633, 4.268, 17.923], [-1.82, 4.036, 17.811], [-1.442, 11.393, 17.94], [0.142, 0.474, 17.831], [0.573, 7.745, 17.979], [-3.913, 7.58, 17.972], [1.361, 1.152, 19.956], [1.486, 3.586, 19.948], [-2.753, 8.262, 19.961], [-2.602, 10.709, 19.966], [-0.705, 4.689, 19.888], [-0.586, 7.129, 19.961], [3.663, 2.495, 19.937], [-0.823, 2.258, 19.94], [-0.442, 9.577, 19.955], [-4.92, 9.366, 19.98], [1.602, 6.014, 19.917], [-2.893, 5.795, 19.963], [-3.756, 10.021, 21.984], [2.526, 1.826, 22.0], [-1.734, 6.468, 21.954], [-1.596, 8.909, 21.966], [0.326, 2.913, 21.928], [0.453, 5.358, 21.909], [-1.467, 11.377, 21.976], [0.198, 0.478, 21.961], [0.579, 7.79, 21.958], [-3.887, 7.592, 21.954], [2.629, 4.252, 21.974], [-1.869, 4.016, 21.897]]}, "structure_relaxed_in_r2scan": {"lattice_angstrom": [[4.614, 2.664, 0.0], [-6.152, 10.655, 0.0], [1.537, 0.074, 38.722]], "species": ["Be", "Be", "Be", "Be", "Be", "Pd", "Pd", "Pd", "Be", "Pd", "Pd", "Pd", "Pd", "Be", "Pd", "Pd", "Be", "Be", "Pd", "Be", "Pd", "Pd", "Si", "Si", "Si", "Si", "Si", "Si", "Si", "Si", "Si", "C", "C", "C", "C", "C", "C", "C", "C", "Si", "Si", "Si", "Si", "Si", "Si", "Si", "Si", "C", "C", "C", "C", "C", "C", "C", "C", "Si", "Si", "Si", "Si", "Si", "Si", "Si", "Si", "C", "C", "C", "C", "C", "C", "C", "C", "Si", "Si", "Si", "Si", "Si", "Si", "Si", "Si", "C", "C", "C", "C", "C", "C", "C", "C", "Si", "Si", "Si", "Si", "Si", "Si", "Si", "Si", "C", "C", "C", "C", "C", "C", "C", "C", "Si", "Si", "Si", "Si", "Si", "Si", "Si", "Si", "C", "C", "C", "C", "C", "C", "C", "C", "Si", "Si", "Si", "Si", "Si", "Si", "Si", "Si", "C", "C", "C", "C", "C", "C", "C", "C", "Si", "Si", "Si", "Si", "Si", "Si", "Si", "Si", "C", "C", "C", "C", "C", "C", "C", "C", "Si", "Si", "Si", "Si", "Si", "Si", "Si", "Si", "C", "C", "C", "C", "C", "C", "C", "C", "Si", "Si", "Si", "Si", "Si", "Si", "Si", "Si", "Pd", "Pd", "Pd", "Pd", "Pd", "Be", "Pd", "Be", "Be", "Pd", "Pd", "Pd", "Pd", "Pd", "Pd", "Be", "Be", "Be", "Be", "Be", "Be", "Pd", "Be", "Pd", "Be", "Pd", "Be", "Pd", "Be", "Pd", "Be", "Pd", "Be", "Pd", "Be", "Pd", "Be", "Pd", "Be", "Pd", "Be", "Pd", "Be", "Pd", "Be", "Pd", "Be", "Pd", "Be", "Pd", "Be", "Pd", "Be", "Pd", "Be", "Pd", "Be"], "cartesian_positions_angstrom": [[-1.86, 12.03, -14.758], [0.225, 8.376, -14.771], [-2.129, 7.045, -14.771], [-4.179, 10.658, -14.753], [2.184, 4.816, -14.706], [-0.208, 1.136, -14.812], [-1.966, 9.535, -14.858], [-2.218, 4.577, -14.881], [-0.027, 3.532, -14.735], [0.049, 5.967, -14.761], [-4.272, 8.18, -14.709], [2.133, 2.435, -14.716], [-1.271, 2.822, -12.821], [-1.049, 5.211, -12.776], [-1.055, 7.799, -12.787], [-5.41, 10.1, -12.778], [0.962, 1.779, -12.752], [-3.136, 8.929, -12.771], [-2.995, 11.233, -12.765], [1.215, 6.549, -12.733], [-3.18, 6.179, -12.777], [1.024, 4.162, -12.62], [-0.718, 10.243, -12.572], [1.488, 2.706, -10.455], [-6.138, 10.616, -10.462], [-1.541, 2.674, -10.446], [0.024, 5.273, -10.418], [-1.532, 7.955, -10.424], [1.503, 8.026, -10.429], [-3.108, 10.685, -10.419], [-0.07, 10.616, -10.327], [3.076, 3.538, -9.844], [-3.096, 8.87, -9.822], [1.528, 6.23, -9.794], [-1.533, 6.185, -9.777], [1.508, 0.909, -9.778], [-1.572, 11.54, -9.708], [-0.026, 3.537, -9.706], [-0.027, 8.855, -9.702], [3.071, 3.544, -7.915], [-3.084, 8.878, -7.895], [1.53, 6.223, -7.89], [-1.537, 6.201, -7.879], [1.52, 0.899, -7.885], [-1.557, 11.546, -7.851], [-0.014, 3.546, -7.854], [-0.012, 8.867, -7.846], [1.538, 4.44, -7.264], [-3.077, 7.102, -7.254], [-0.017, 1.767, -7.244], [-4.619, 9.771, -7.255], [3.058, 1.782, -7.244], [-1.553, 9.763, -7.238], [-0.007, 7.092, -7.234], [-1.55, 4.436, -7.235], [-3.086, 12.435, -5.355], [-0.009, 1.77, -5.356], [-1.547, 9.765, -5.352], [-4.616, 9.769, -5.358], [-0.003, 7.096, -5.349], [-3.077, 7.104, -5.357], [1.539, 4.44, -5.364], [-1.546, 4.438, -5.35], [-1.543, 11.544, -4.722], [1.533, 0.887, -4.718], [-0.003, 8.878, -4.72], [-3.082, 8.878, -4.716], [1.534, 6.212, -4.715], [-1.543, 6.214, -4.714], [3.07, 3.552, -4.715], [-0.002, 3.55, -4.723], [-1.538, 11.543, -2.832], [1.538, 0.888, -2.832], [0.0, 8.879, -2.832], [-3.076, 8.879, -2.832], [1.538, 6.215, -2.832], [-1.538, 6.215, -2.832], [3.076, 3.552, -2.832], [0.0, 3.552, -2.832], [0.0, 10.655, -2.209], [-3.076, 10.655, -2.209], [-3.076, 5.327, -2.209], [-1.538, 7.991, -2.209], [-1.538, 2.664, -2.209], [0.0, 5.327, -2.209], [0.0, 0.0, -2.209], [1.538, 2.664, -2.209], [0.0, 10.655, -0.315], [-3.076, 10.655, -0.315], [-3.076, 5.327, -0.315], [-1.538, 7.991, -0.315], [-1.538, 2.664, -0.315], [0.0, 5.327, -0.315], [0.0, 0.0, -0.315], [1.538, 2.664, -0.315], [-1.538, 11.543, 0.315], [1.538, 0.888, 0.315], [0.0, 8.879, 0.315], [-3.076, 8.879, 0.315], [1.538, 6.215, 0.315], [-1.538, 6.215, 0.315], [3.076, 3.552, 0.315], [0.0, 3.552, 0.315], [-1.538, 11.543, 2.203], [1.538, 0.888, 2.203], [0.0, 8.879, 2.203], [-3.076, 8.879, 2.203], [1.538, 6.215, 2.203], [-1.538, 6.215, 2.203], [3.076, 3.552, 2.203], [0.0, 3.552, 2.203], [-3.076, 12.431, 2.826], [0.0, 1.776, 2.826], [-1.538, 9.767, 2.826], [-4.614, 9.767, 2.826], [0.0, 7.103, 2.826], [-3.076, 7.103, 2.826], [1.538, 4.44, 2.826], [-1.538, 4.44, 2.826], [-3.076, 12.428, 4.715], [0.0, 1.774, 4.715], [-1.538, 9.762, 4.722], [-4.613, 9.762, 4.719], [-0.001, 7.102, 4.723], [-3.077, 7.099, 4.724], [1.537, 4.44, 4.717], [-1.539, 4.441, 4.719], [-1.539, 11.538, 5.351], [1.539, 0.884, 5.347], [-0.002, 8.875, 5.366], [-3.075, 8.872, 5.359], [1.538, 6.217, 5.354], [-1.538, 6.215, 5.364], [3.075, 3.55, 5.343], [-0.002, 3.551, 5.347], [3.071, 3.549, 7.224], [-4.616, 11.535, 7.229], [-0.002, 3.549, 7.23], [-1.54, 11.534, 7.236], [1.54, 6.217, 7.24], [-3.074, 8.866, 7.248], [-0.001, 8.876, 7.259], [-1.534, 6.216, 7.257], [4.608, 2.66, 7.842], [1.532, 2.66, 7.846], [-1.541, 2.658, 7.854], [-3.078, 10.639, 7.858], [0.011, 5.322, 7.865], [-4.618, 7.99, 7.881], [-3.072, 5.329, 7.887], [-1.536, 7.987, 7.904], [4.596, 2.662, 9.725], [1.525, 2.656, 9.733], [3.069, 5.315, 9.745], [-3.084, 10.636, 9.748], [0.028, 5.317, 9.757], [-0.013, 10.662, 9.779], [-3.056, 5.331, 9.788], [-1.525, 7.979, 9.817], [-4.628, 11.529, 10.335], [3.061, 3.541, 10.36], [-1.566, 11.55, 10.366], [-0.013, 3.528, 10.372], [-1.486, 6.198, 10.413], [1.556, 6.214, 10.409], [0.009, 8.896, 10.432], [-3.086, 8.863, 10.438], [1.794, 1.078, 12.173], [-1.916, 11.805, 12.208], [3.077, 3.175, 12.222], [-0.321, 3.641, 12.238], [-1.279, 5.83, 12.268], [1.846, 6.43, 12.288], [-0.018, 9.067, 12.313], [-3.139, 8.661, 12.327], [0.114, 7.176, 13.741], [1.155, 2.714, 13.775], [3.02, 4.855, 13.788], [-2.727, 6.723, 13.812], [-0.504, 11.004, 13.774], [0.36, 0.263, 13.805], [-3.356, 10.449, 13.88], [0.704, 4.982, 13.872], [-1.582, 8.849, 14.032], [3.637, 2.54, 15.733], [-0.739, 4.704, 15.687], [1.566, 6.061, 15.921], [-0.356, 9.435, 16.0], [-2.837, 8.391, 16.005], [1.406, 1.119, 15.986], [-4.957, 9.453, 15.879], [1.493, 3.695, 15.907], [-0.724, 7.098, 15.963], [-2.861, 5.777, 15.987], [-0.711, 2.269, 15.971], [-2.432, 10.74, 15.982], [0.355, 2.934, 17.941], [0.387, 5.324, 17.786], [-3.76, 10.078, 18.003], [2.558, 1.863, 17.887], [-1.756, 6.468, 17.962], [-1.596, 8.923, 17.916], [2.641, 4.282, 17.933], [-1.805, 4.046, 17.817], [-1.438, 11.403, 17.932], [0.158, 0.486, 17.84], [0.581, 7.75, 17.985], [-3.908, 7.59, 17.961], [1.365, 1.159, 19.956], [1.495, 3.596, 19.944], [-2.749, 8.269, 19.957], [-2.606, 10.722, 19.957], [-0.703, 4.7, 19.911], [-0.582, 7.14, 19.956], [3.664, 2.505, 19.951], [-0.824, 2.268, 19.928], [-0.445, 9.592, 19.942], [-4.916, 9.38, 19.962], [1.607, 6.023, 19.927], [-2.89, 5.803, 19.952], [-3.76, 10.034, 21.976], [2.518, 1.831, 21.991], [-1.738, 6.487, 21.944], [-1.603, 8.925, 21.952], [0.328, 2.925, 21.912], [0.453, 5.377, 21.899], [-1.466, 11.393, 21.955], [0.2, 0.5, 21.956], [0.581, 7.806, 21.949], [-3.891, 7.611, 21.918], [2.628, 4.272, 21.971], [-1.867, 4.03, 21.901]]}}, {"contact_face": "(111)", "contact_strains_percent": [2.3, 2.3], "area_angstrom2": 57.4, "formula": "C63Be27Pd32Si70", "electron_barrier_eV": 1.2, "hole_barrier_eV": 1.94, "interface_energy_J_per_m2": 1.93, "rough_electron_barrier_at_the_opposite_face_eV": 1.4, "k_mesh": [4, 4, 1], "largest_force_eV_per_angstrom": 0.101, "relaxation_settled": true, "thickest_mixed_layer_angstrom": 0.0, "contact_atoms": 59, "contact_atoms_over_3.6_angstrom_from_the_semiconductors": 37, "structure_from_the_learned_potential": {"lattice_angstrom": [[6.152, 5.327, 0.0], [-7.689, 2.664, 0.0], [-1.554, 0.859, 37.078]], "species": ["Pd", "Pd", "Pd", "Pd", "Be", "Be", "Be", "Be", "Pd", "Pd", "Pd", "Pd", "Be", "Be", "Be", "Be", "Pd", "Pd", "Pd", "Pd", "Si", "Si", "Si", "Si", "Si", "Si", "Si", "C", "C", "C", "C", "C", "C", "C", "Si", "Si", "Si", "Si", "Si", "Si", "Si", "C", "C", "C", "C", "C", "C", "C", "Si", "Si", "Si", "Si", "Si", "Si", "Si", "C", "C", "C", "C", "C", "C", "C", "Si", "Si", "Si", "Si", "Si", "Si", "Si", "C", "C", "C", "C", "C", "C", "C", "Si", "Si", "Si", "Si", "Si", "Si", "Si", "C", "C", "C", "C", "C", "C", "C", "Si", "Si", "Si", "Si", "Si", "Si", "Si", "C", "C", "C", "C", "C", "C", "C", "Si", "Si", "Si", "Si", "Si", "Si", "Si", "C", "C", "C", "C", "C", "C", "C", "Si", "Si", "Si", "Si", "Si", "Si", "Si", "C", "C", "C", "C", "C", "C", "C", "Si", "Si", "Si", "Si", "Si", "Si", "Si", "C", "C", "C", "C", "C", "C", "C", "Si", "Si", "Si", "Si", "Si", "Si", "Si", "Pd", "Pd", "Pd", "Pd", "Be", "Be", "Be", "Pd", "Pd", "Pd", "Pd", "Be", "Be", "Be", "Be", "Pd", "Pd", "Pd", "Pd", "Be", "Be", "Be", "Be", "Pd", "Pd", "Pd", "Pd", "Be", "Be", "Be", "Be", "Pd", "Pd", "Pd", "Pd", "Be", "Be", "Be", "Be"], "cartesian_positions_angstrom": [[1.555, 2.674, -15.485], [0.757, 6.706, -15.446], [-2.242, 4.017, -15.443], [4.618, 5.292, -15.443], [-3.056, 1.785, -14.728], [-3.805, 5.748, -14.669], [-6.939, 3.116, -14.663], [0.035, 4.485, -14.666], [-4.528, 3.587, -13.917], [2.268, 4.938, -13.92], [-0.763, 2.156, -13.916], [-1.517, 6.225, -13.751], [1.556, 2.671, -13.14], [0.756, 6.505, -12.961], [-2.414, 4.113, -12.953], [4.79, 5.39, -12.954], [3.71, 3.308, -12.372], [-6.66, 3.154, -12.364], [-0.065, 4.222, -12.368], [-3.062, 1.783, -12.359], [1.538, 2.667, -10.498], [-4.574, 2.625, -10.459], [-1.594, 2.655, -10.458], [3.096, 5.385, -10.46], [-1.553, 7.983, -10.338], [-3.054, 5.324, -10.337], [-0.001, 5.352, -10.334], [-6.12, 3.556, -9.806], [3.06, 3.581, -9.808], [-0.014, 3.527, -9.808], [-3.082, 3.561, -9.744], [1.538, 6.21, -9.745], [-1.529, 0.894, -9.744], [-1.537, 6.219, -9.732], [-6.138, 3.558, -7.886], [3.067, 3.564, -7.888], [-0.004, 3.541, -7.888], [-3.078, 3.553, -7.86], [1.541, 6.218, -7.86], [-1.538, 0.893, -7.859], [-1.538, 6.218, -7.844], [-4.613, 4.453, -7.262], [0.008, 1.772, -7.262], [1.528, 4.438, -7.263], [0.004, 7.113, -7.253], [-1.534, 4.435, -7.254], [4.606, 4.442, -7.253], [-3.076, 1.778, -7.244], [0.004, 1.777, -5.356], [1.535, 4.438, -5.357], [-4.614, 4.446, -5.356], [4.609, 4.441, -5.351], [-3.076, 1.778, -5.347], [-1.535, 4.438, -5.352], [0.002, 7.109, -5.351], [-6.149, 3.555, -4.723], [3.073, 3.554, -4.723], [-3.077, 3.555, -4.724], [-1.538, 6.217, -4.727], [-1.535, 0.89, -4.724], [0.001, 3.55, -4.723], [1.537, 6.214, -4.724], [-6.152, 3.552, -2.832], [3.076, 3.552, -2.832], [-3.076, 3.552, -2.832], [-1.538, 6.215, -2.832], [-1.538, 0.888, -2.832], [0.0, 3.552, -2.832], [1.538, 6.215, -2.832], [-4.614, 2.664, -2.209], [-3.076, 5.327, -2.209], [-1.538, 2.664, -2.209], [0.0, 5.327, -2.209], [0.0, 0.0, -2.209], [1.538, 2.664, -2.209], [3.076, 5.327, -2.209], [-4.614, 2.664, -0.315], [-3.076, 5.327, -0.315], [-1.538, 2.664, -0.315], [0.0, 5.327, -0.315], [0.0, 0.0, -0.315], [1.538, 2.664, -0.315], [3.076, 5.327, -0.315], [-6.152, 3.552, 0.315], [3.076, 3.552, 0.315], [-3.076, 3.552, 0.315], [-1.538, 6.215, 0.315], [-1.538, 0.888, 0.315], [0.0, 3.552, 0.315], [1.538, 6.215, 0.315], [-6.152, 3.552, 2.203], [3.076, 3.552, 2.203], [-3.076, 3.552, 2.203], [-1.538, 6.215, 2.203], [-1.538, 0.888, 2.203], [0.0, 3.552, 2.203], [1.538, 6.215, 2.203], [0.0, 1.776, 2.826], [1.538, 4.44, 2.826], [-4.614, 4.44, 2.826], [4.614, 4.44, 2.826], [-3.076, 1.776, 2.826], [-1.538, 4.44, 2.826], [0.0, 7.103, 2.826], [-0.004, 1.776, 4.719], [1.539, 4.435, 4.719], [-4.614, 4.439, 4.72], [4.614, 4.439, 4.722], [-3.076, 1.775, 4.72], [-1.535, 4.442, 4.719], [0.0, 7.102, 4.72], [-6.159, 3.553, 5.349], [3.077, 3.548, 5.358], [-3.07, 3.555, 5.349], [-1.537, 6.217, 5.358], [-1.54, 0.887, 5.358], [-0.0, 3.551, 5.356], [1.539, 6.207, 5.349], [-3.066, 3.557, 7.231], [1.54, 6.2, 7.231], [-6.164, 3.554, 7.232], [-0.0, 3.549, 7.242], [-1.539, 6.217, 7.246], [-1.542, 0.882, 7.246], [3.08, 3.547, 7.246], [-4.614, 2.661, 7.797], [-0.005, 5.322, 7.88], [1.537, 2.667, 7.88], [-1.533, 2.658, 7.88], [6.139, 5.326, 7.887], [-3.069, 5.335, 7.887], [3.081, 5.313, 7.887], [-4.614, 2.66, 9.645], [0.006, 5.328, 9.776], [-1.544, 2.663, 9.777], [1.539, 2.653, 9.777], [3.078, 5.307, 9.789], [-3.062, 5.335, 9.789], [-0.016, 0.002, 9.79], [1.546, 6.228, 10.316], [-3.095, 3.547, 10.316], [-6.142, 3.532, 10.317], [-0.0, 3.548, 10.436], [-1.555, 0.902, 10.455], [-1.514, 6.217, 10.455], [3.069, 3.524, 10.455], [1.764, 6.554, 12.155], [-3.486, 3.568, 12.156], [-5.966, 3.183, 12.158], [-1.953, 1.03, 12.339], [3.157, 3.118, 12.34], [-1.208, 6.495, 12.341], [0.001, 3.551, 12.335], [4.611, 4.437, 13.668], [-1.863, 3.031, 13.692], [1.38, 2.191, 13.692], [0.488, 5.426, 13.695], [-3.7, 4.794, 14.459], [-6.923, 2.39, 14.459], [2.928, 6.125, 14.466], [-4.615, 2.66, 15.104], [-1.624, 5.365, 15.352], [-0.766, 1.23, 15.356], [2.387, 4.042, 15.357], [1.522, 1.714, 16.056], [-2.348, 3.14, 16.058], [0.823, 5.779, 16.059], [4.614, 4.43, 16.092], [-0.0, 3.544, 16.754], [-0.723, 7.517, 16.879], [-3.886, 4.846, 16.881], [3.073, 6.256, 16.883], [-1.534, 5.29, 17.644], [2.28, 3.996, 17.646], [-4.614, 2.653, 17.549], [-0.747, 1.339, 17.647], [1.53, 1.767, 18.445], [-2.3, 3.102, 18.446], [4.616, 4.427, 18.462], [0.772, 5.752, 18.446], [-3.841, 4.876, 19.257], [0.0, 3.538, 19.14], [-0.774, 7.534, 19.255], [3.08, 6.197, 19.259], [-0.773, 1.323, 20.032], [-4.612, 2.65, 20.013], [2.306, 3.973, 20.03], [-1.528, 5.315, 20.031], [1.561, 1.765, 20.844], [-2.313, 3.07, 20.845], [4.615, 4.422, 20.91], [0.756, 5.772, 20.844]]}, "structure_relaxed_in_r2scan": {"lattice_angstrom": [[6.152, 5.327, 0.0], [-7.689, 2.664, 0.0], [-1.579, 0.855, 37.039]], "species": ["Pd", "Pd", "Pd", "Pd", "Be", "Be", "Be", "Be", "Pd", "Pd", "Pd", "Pd", "Be", "Be", "Be", "Be", "Pd", "Pd", "Pd", "Pd", "Si", "Si", "Si", "Si", "Si", "Si", "Si", "C", "C", "C", "C", "C", "C", "C", "Si", "Si", "Si", "Si", "Si", "Si", "Si", "C", "C", "C", "C", "C", "C", "C", "Si", "Si", "Si", "Si", "Si", "Si", "Si", "C", "C", "C", "C", "C", "C", "C", "Si", "Si", "Si", "Si", "Si", "Si", "Si", "C", "C", "C", "C", "C", "C", "C", "Si", "Si", "Si", "Si", "Si", "Si", "Si", "C", "C", "C", "C", "C", "C", "C", "Si", "Si", "Si", "Si", "Si", "Si", "Si", "C", "C", "C", "C", "C", "C", "C", "Si", "Si", "Si", "Si", "Si", "Si", "Si", "C", "C", "C", "C", "C", "C", "C", "Si", "Si", "Si", "Si", "Si", "Si", "Si", "C", "C", "C", "C", "C", "C", "C", "Si", "Si", "Si", "Si", "Si", "Si", "Si", "C", "C", "C", "C", "C", "C", "C", "Si", "Si", "Si", "Si", "Si", "Si", "Si", "Pd", "Pd", "Pd", "Pd", "Be", "Be", "Be", "Pd", "Pd", "Pd", "Pd", "Be", "Be", "Be", "Be", "Pd", "Pd", "Pd", "Pd", "Be", "Be", "Be", "Be", "Pd", "Pd", "Pd", "Pd", "Be", "Be", "Be", "Be", "Pd", "Pd", "Pd", "Pd", "Be", "Be", "Be", "Be"], "cartesian_positions_angstrom": [[1.553, 2.672, -15.45], [0.746, 6.696, -15.432], [-2.247, 4.025, -15.444], [4.624, 5.297, -15.439], [-3.074, 1.797, -14.705], [-3.802, 5.745, -14.673], [-6.956, 3.116, -14.66], [0.045, 4.484, -14.66], [-4.539, 3.585, -13.902], [2.281, 4.929, -13.906], [-0.778, 2.163, -13.903], [-1.525, 6.215, -13.75], [1.533, 2.667, -13.086], [0.755, 6.5, -12.949], [-2.417, 4.09, -12.938], [4.772, 5.388, -12.94], [3.714, 3.261, -12.399], [-6.704, 3.144, -12.398], [-0.064, 4.254, -12.397], [-3.083, 1.774, -12.354], [1.547, 2.665, -10.485], [-4.567, 2.621, -10.461], [-1.59, 2.656, -10.47], [3.094, 5.391, -10.463], [-1.559, 7.981, -10.358], [-3.052, 5.321, -10.353], [-0.004, 5.349, -10.348], [-6.111, 3.553, -9.801], [3.062, 3.588, -9.8], [-0.01, 3.52, -9.798], [-3.078, 3.564, -9.742], [1.532, 6.207, -9.74], [-1.525, 0.896, -9.743], [-1.536, 6.219, -9.728], [-6.133, 3.557, -7.892], [3.068, 3.567, -7.891], [-0.001, 3.537, -7.891], [-3.074, 3.556, -7.867], [1.537, 6.216, -7.865], [-1.533, 0.89, -7.868], [-1.536, 6.218, -7.855], [-4.61, 4.454, -7.253], [0.012, 1.77, -7.252], [1.53, 4.437, -7.251], [0.004, 7.113, -7.244], [-1.529, 4.436, -7.246], [4.608, 4.44, -7.245], [-3.074, 1.778, -7.24], [0.005, 1.775, -5.357], [1.536, 4.438, -5.357], [-4.613, 4.445, -5.357], [4.61, 4.44, -5.354], [-3.075, 1.777, -5.352], [-1.533, 4.437, -5.354], [0.002, 7.109, -5.354], [-6.148, 3.554, -4.718], [3.074, 3.554, -4.718], [-3.076, 3.554, -4.72], [-1.538, 6.216, -4.721], [-1.536, 0.889, -4.72], [0.001, 3.55, -4.718], [1.538, 6.215, -4.72], [-6.152, 3.552, -2.832], [3.076, 3.552, -2.832], [-3.076, 3.552, -2.832], [-1.538, 6.215, -2.832], [-1.538, 0.888, -2.832], [0.0, 3.552, -2.832], [1.538, 6.215, -2.832], [-4.614, 2.664, -2.209], [-3.076, 5.327, -2.209], [-1.538, 2.664, -2.209], [0.0, 5.327, -2.209], [0.0, 0.0, -2.209], [1.538, 2.664, -2.209], [3.076, 5.327, -2.209], [-4.614, 2.664, -0.315], [-3.076, 5.327, -0.315], [-1.538, 2.664, -0.315], [0.0, 5.327, -0.315], [0.0, 0.0, -0.315], [1.538, 2.664, -0.315], [3.076, 5.327, -0.315], [-6.152, 3.552, 0.315], [3.076, 3.552, 0.315], [-3.076, 3.552, 0.315], [-1.538, 6.215, 0.315], [-1.538, 0.888, 0.315], [0.0, 3.552, 0.315], [1.538, 6.215, 0.315], [-6.152, 3.552, 2.203], [3.076, 3.552, 2.203], [-3.076, 3.552, 2.203], [-1.538, 6.215, 2.203], [-1.538, 0.888, 2.203], [0.0, 3.552, 2.203], [1.538, 6.215, 2.203], [0.0, 1.776, 2.826], [1.538, 4.44, 2.826], [-4.614, 4.44, 2.826], [4.614, 4.44, 2.826], [-3.076, 1.776, 2.826], [-1.538, 4.44, 2.826], [0.0, 7.103, 2.826], [-0.003, 1.776, 4.72], [1.54, 4.435, 4.72], [-4.613, 4.439, 4.723], [4.615, 4.438, 4.723], [-3.074, 1.775, 4.723], [-1.534, 4.442, 4.72], [0.002, 7.102, 4.723], [-6.157, 3.553, 5.349], [3.078, 3.548, 5.356], [-3.068, 3.555, 5.349], [-1.535, 6.217, 5.356], [-1.539, 0.886, 5.356], [0.001, 3.551, 5.355], [1.54, 6.207, 5.35], [-3.061, 3.557, 7.236], [1.541, 6.2, 7.237], [-6.161, 3.557, 7.236], [0.003, 3.55, 7.246], [-1.536, 6.218, 7.248], [-1.538, 0.883, 7.248], [3.082, 3.549, 7.248], [-4.61, 2.662, 7.795], [-0.004, 5.323, 7.877], [1.542, 2.669, 7.875], [-1.528, 2.657, 7.874], [6.143, 5.326, 7.881], [-3.066, 5.336, 7.879], [3.084, 5.314, 7.88], [-4.607, 2.661, 9.647], [0.011, 5.326, 9.783], [-1.533, 2.667, 9.779], [1.54, 2.658, 9.78], [3.083, 5.312, 9.79], [-3.062, 5.335, 9.787], [-0.007, 0.004, 9.789], [1.552, 6.231, 10.31], [-3.085, 3.548, 10.306], [-6.132, 3.534, 10.31], [0.006, 3.55, 10.443], [-1.548, 0.905, 10.451], [-1.511, 6.219, 10.454], [3.073, 3.526, 10.453], [1.776, 6.543, 12.154], [-3.449, 3.579, 12.15], [-5.961, 3.192, 12.152], [-1.955, 1.033, 12.339], [3.165, 3.107, 12.34], [-1.22, 6.51, 12.342], [0.038, 3.551, 12.347], [4.603, 4.44, 13.703], [-1.849, 3.04, 13.705], [1.406, 2.168, 13.718], [0.48, 5.453, 13.704], [-3.68, 4.764, 14.447], [-6.899, 2.404, 14.464], [2.907, 6.128, 14.453], [-4.623, 2.65, 15.123], [-1.619, 5.382, 15.363], [-0.775, 1.233, 15.363], [2.384, 4.036, 15.366], [1.506, 1.717, 16.063], [-2.341, 3.154, 16.066], [0.824, 5.774, 16.06], [4.616, 4.435, 16.132], [-0.006, 3.548, 16.748], [-0.732, 7.524, 16.893], [-3.887, 4.846, 16.876], [3.067, 6.264, 16.877], [-1.556, 5.284, 17.638], [2.26, 4.004, 17.64], [-4.622, 2.66, 17.555], [-0.746, 1.336, 17.645], [1.523, 1.778, 18.442], [-2.308, 3.098, 18.443], [4.6, 4.429, 18.461], [0.761, 5.752, 18.44], [-3.853, 4.873, 19.226], [-0.016, 3.543, 19.126], [-0.797, 7.544, 19.24], [3.072, 6.192, 19.233], [-0.784, 1.329, 20.016], [-4.635, 2.646, 19.996], [2.275, 3.974, 20.007], [-1.542, 5.309, 20.014], [1.556, 1.762, 20.841], [-2.323, 3.072, 20.838], [4.584, 4.428, 20.908], [0.736, 5.768, 20.837]]}}], "notes_on_the_results": {"notes": ["the search could add or remove atoms at the chemical potentials given, as if from a reservoir, and the interface energy includes what that gained; had the two crystals been their only source, with pure elements left over, the same cells would give 2.53 J/m², or less if those elements reacted in turn"]}, "run_times": ["structure search with the learned potential PET-MAD, 6 runs (105 to 243 atoms): 571 to 1,428 s each on 16 vCPUs (AMD EPYC, Intel Xeon).", "r²SCAN relaxation in our DFT code, 4 runs (191 to 243 atoms): 187 to 615 s each on 16 vCPUs (AMD EPYC, Intel Xeon).", "r²SCAN single point in our DFT code (243 atoms): 993 s on 16 vCPUs (AMD EPYC).", "r²SCAN single point in our DFT code, 3 runs (191 to 232 atoms): 193 to 256 s each on 16 vCPUs (AMD EPYC)."]}